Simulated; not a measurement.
{"formula": "PrRuSn", "space_group": "Pnma", "property": "optical response and colour of a metal", "method": {"name": "r²SCAN", "program": "our DFT code", "known_error": "In our tests on 21 metals, its reflectance near 633 nm missed the measured one by 4 percentage points in the median, but by 19 to 28 in copper, TiN and AuAl₂, and in an earlier test by 38 in VN."}, "notes": ["The spectrum is that of independent particles, without local fields or spin–orbit coupling. The free electrons' damping isn't calculated, but taken as 0.1 eV. The transitions between bands are smeared by 0.1 eV, and their lifetimes, which would smooth peaks and dips, are left out.", "A reflectance is a flat surface's at normal incidence, and the colour is that of its mirror reflection in daylight. They and ε are means over polarisations. The film is free-standing and has that mean ε, and the sunlight is AM1.5G. The sphere is far smaller than the wavelength, and a value for a range is a mean over photon energy. The dip is the lowest clear local minimum from 390 to 750 nm, and its place is only rough.", "The 4f electrons of Pr are held in the core, so every transition from or to them is missing.", "The lowest plasmon is taken as the first energy at which ε₁ rises through zero with an ε₂ under 2, or under 5 if that zero is sharp. The strongest peak of energy loss can lie far higher. Over 8 eV ε₁ often grazes zero, so the plasmon can be many eV wide, and another zero could have counted. Its energy hasn't been tested against measurement.", "The remaining notes are on the crystal's structure and ground state.", "A real form can lie above another if it is made at high pressure or temperature. DFT can also misrank two forms, as r²SCAN puts rutile above anatase, and hcp Co above bcc.", "Pr is calculated as trivalent, with its 4f electrons held in the core, so their moment and levels are left out. Its PAW file is pslibrary's, regenerated with an added f projector that was set by agreement with VASP.", "The ground state's values with spin–orbit coupling are our DFT code's without it, plus the changes that VASP finds in r²SCAN, since our DFT code can't add it with our PAW files that hold 4f electrons in the core."], "caution": "The crystal's structure or ground state is in some doubt; see the notes after the results.", "values": {"unscreened_plasma_energy_of_free_electrons_eV": 2.6, "least_unscreened_plasma_energy_over_polarisations_eV": 1.91, "polarisation_of_plasmon_and_onset": "along c", "lowest_plasmon_eV": 14.67, "interband_onset_eV": null, "reflectance_percent": {"450 nm": 49, "550 nm": 47, "633 nm": 46, "650 nm": 47}, "permittivity_at_633_nm": {"ε1": 5.6, "ε2": 16}, "dip_in_reflectance": {"wavelength_nm": 390, "reflectance_percent": 44}, "interband_ε2": {"0.5 eV": 36, "0.75 eV": 27, "1 eV": 25, "1.25 eV": 27, "1.5 eV": 26, "2 eV": 16, "3 eV": 14, "5 eV": 9.3}, "colour_CIELAB": {"L*": 74, "a*": -1, "b*": -2, "C*": 2}, "sunlight_absorbed_by_an_opaque_piece_percent": 48, "daylight_through_a_10_nm_film_percent": 26, "width_of_hyperbolic_range_eV": 0.0, "absorption_of_a_small_sphere_in_water_um2_per_um3": {"400 to 700 nm": 13, "700 to 1350 nm": 5.0}, "mean_interband_ε2_from_800_to_2500_nm": 27}, "structure": {"cell": {"a": 7.696, "b": 4.864, "c": 7.352}, "sites": [["Pr", "4c", 0.0334, 0.25, 0.1904], ["Ru", "4c", 0.3506, 0.25, 0.9417], ["Sn", "4c", 0.1941, 0.25, 0.6129]], "relaxed_in": "r²SCAN", "starting_structure": "a calculated one from the Materials Project"}, "ground_state": {"method": "r²SCAN", "program": "our DFT code", "energy_above_hull_meV_per_atom": 58, "magnetic_order_without_4f_moments": "none"}, "notes_on_the_results": {"notes": ["The free electrons' plasma energy is 2.60 eV (1.9 along a, 2.4 along b and 3.3 along c). The plasmon is given for light polarised along c, where the crystal conducts best. That polarisation's ε₁ first rises through zero at 0.77 eV, but with an ε₂ of 38 that is too damped to count as a plasmon. The lowest zero that is sharp, or has little loss, is the plasmon at 14.67 eV.", "For light polarised along c, the ε₂ of the transitions between bands is already over 1 at 0.3 eV, the lowest energy that is looked at, so no onset is given. A clear window, in which it stays under 1 just above the plasmon, is looked for only where the plasmon lies under 5 eV.", "At 633 nm, depending on the polarisation, it reflects 42% along a, 48% along b and 47% along c, a contrast of 6 points.", "The absorption of a small sphere of it in water has no strong, clear peak between 0.5 and 5 eV, but rises to 57 μm² per μm³ by 5 eV. The sphere's plasmon needs ε₁ near −3.5 and a small ε₂.", "From 3.92 eV to 4.57 eV, ε₁ is negative for one polarisation and positive for another, and that is the widest of several such stretches. But to count as hyperbolic it has to be larger in size than ε₂ in both, and no such range is 0.05 eV wide. Within that stretch it comes nearest at 4.32 eV, where ε is −2.1 + 10i along a, 1.6 + 10i along b and −0.76 + 12i along c.", "The remaining notes are on the crystal's structure and ground state.", "Another structure of this formula, one built by analogy with a form of PrRuGe, in space group P4/nmm, lies 21 meV per atom below the crystal."]}, "run_times": {"this_property": ["Our DFT code, r²SCAN single point with independent-particle optics (12 atoms, 224 k-points, 118 empty bands): 57 min on 4 vCPUs (AMD EPYC)."]}}